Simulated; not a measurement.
{"property": "capture of carriers at a defect's level", "host": "silicon", "formula": "Si", "space_group": "Fd-3m", "defect": "an interstitial C next to an interstitial N", "symbol": "C_i–N_i", "level": "(0/-1)", "series": ["Capture at the levels of C_i–N_i in silicon", "Capture at the (0/-1) level of C_i in silicon, alone and with a neighbouring defect", "Capture at the (0/-1) level of N_i in silicon, alone and with a neighbouring defect"], "method": "Every value is calculated by DFT, and not measured, in our plane-wave PAW DFT code. Each is under its method's name: the screened hybrid HSE06; DD-r²SCAN, which is r²SCAN with a share of 1/ε∞ = 0.089 of unscreened exact exchange; the middle-range hybrid HISS; or plain r²SCAN, whose gap is too narrow. The cell has 216 sites, on r²SCAN's lattice, with a shifted 2×2×2 k-mesh and smooth cutoffs centred on 480 eV (HSE06 and HISS) and 510 eV (DD-r²SCAN and r²SCAN). Each charge's start came from a search of many sites, shapes and spins in r²SCAN and HSE06, on an earlier build. HSE06 relaxed those starts. To find two states that a downhill path joins, one charge's structure is then given the other charge and relaxed. Each method relaxed both states at those spins, and followed each along the line through the minima, with closed shells kept unpolarised. Lower electronic states were searched for at both minima's structures, and not at the other points. The points take a looser SCF tolerance than the default, which moved a test's energy by under 0.2 meV. Where the carrier leaves its orbital on the defect, the difference of the two curves is extended as a straight line. Levels have Kumagai and Oba's correction (Phys. Rev. B 89, 195205), and count from that method's own band edges. Cross-sections follow Alkauskas, Yan and Van de Walle (Phys. Rev. B 90, 075202), on each method's anharmonic curves. All take HSE06's electron–phonon coupling with the bands within 26 meV of the edge, uncorrected for the cell's charge, and a point charge's Sommerfeld factor at HSE06's harmonic mean mass. That analysis is by our own code. There is no spin–orbit coupling, dispersion term, vibrational entropy or narrowing of the gap by vibrations.", "lab_check": {"result": "This kind missed most of the marks that were set before it was compared with measurements. Only its levels passed. The figures are HSE06's, mostly for Si, Ge and GaN, and no gate oxide or silicon nitride was checked.", "levels": "Passed in HSE06 and DD-r²SCAN, and missed in the other two. 55 of 57 were found, and missed by 0.13 eV on average (10% of the gap), and by up to 0.67. DD-r²SCAN's missed by 0.13, HISS's by 0.18 and r²SCAN's by 0.28. Differences within a host missed by 0.14 eV, which is 90% of their mean size, though those over 0.2 eV had the right sign in 93% of pairs. The only three in oxides (Ga₂O₃ and ZnO) were all about 0.4 eV too shallow (34 to 71% of their depth). HSE06's gaps of GaN and AlN are 8% too narrow, and the other hybrids' 5 to 16% too wide. Oxides' gaps may be further off.", "relaxation_energies": "Missed. 20 were too large by 0.17 eV on average (53% of the measured mean), as an offset and not a factor, and the other hybrids' were larger still. In GaN about 0.07 eV of that comes from how the measured ones are defined. Changes within a host were good to 28%, and those over 0.1 eV had the right sign in 96% of pairs. Ten phonon energies were 37% too low, largely as they leave out the ions beyond the cell.", "light": "Missed. All 16 energies were too low, by 0.45 eV on average (17%; DD-r²SCAN's missed by 12% and HISS's by 11%) and by up to 1.3 in ZnO, though changes over 0.2 eV within a host all had the right sign. Ten widths in GaN were within 11% on average, but their order was unreliable.", "cross_sections": "Missed badly. 30 of 44 got a value. The 16 that release under three times their relaxation energy were off by a median factor of 10, and by up to 10⁵. The other 14 were off by a median factor of about 6,000, and by up to 10¹⁰ or more, nearly all too low, as were all 7 at attractive centres.", "barriers": "Missed. The cross-sections' own had a value for only 11, which missed by 0.02 eV on average, or as much as their size. Of the 16 classical barriers on the curves, 8 were under 0.1 eV, and the rest were 0.12 to 2.3 eV. So a high barrier or a small cross-section here doesn't show that the real capture is slow."}, "known_error": "A random sample, of 69 levels of 25 defects, was repeated in HSE06 in a cell about twice as large, at one k-point. In gaps over 2 eV the levels moved by 0.3% of the gap on average, the relaxation energies by 1.5% of their mean and the barriers by 5% of theirs. In narrower gaps those were 1.3%, 7% and 27%, the last mostly in a few cases. Cross-sections typically moved under twofold, but at worst by over 10⁵ (in Ge). By the later, fuller set of those repeats, about one in nine distances between the minima, and one in seven Huang–Rhys factors, moved by 10% or more. Searching 26 crossings in all coordinates changed their barriers by about 20% of their mean, and lowered 5 by over 0.1 eV. In a small cell, VASP's HSE06 repeated 172 sums of the two relaxation energies to 0.3% of their mean in the wider gaps, and to 0.5% in the narrower. In one more it ended in another electronic state, and was 55% higher. A barrier that rests on an extended curve is rough. Searching 61 defects again, with three times the random moves, found a lower state at 7 of their 183 stable charges (4%).", "definitions": "Q is the mass-weighted distance along the straight line from the higher charge's minimum (x = 0) to the lower's (x = 1). A charge's relaxation energy is its energy at the other's structure above its own minimum. Its phonon energy is from the cell's curvature along Q about that minimum, and its Huang–Rhys factor counts the phonons in its relaxation. A barrier on the curves is the least classical energy at which the two states meet, with the carrier at its band's edge. Tunnelling or a crossing off the line can make a real activation energy far lower, and a repulsive centre's field adds to it. Marcus's is (released − λ)²/4λ, for the mean relaxation energy λ, where the two are within twofold. A capture is inverted if it releases more than the final charge's relaxation energy. Light's energies are vertical ones, between the level and that band's edge. They're given where they lie in the gap and both charges keep the carrier on the defect, and don't show that it glows. A width is at half height, for a Gaussian. It takes one vibration along the line for all those in the cell, and so is narrower than they would give wherever soft and stiff ones both take part. A cross-section is for direct capture by many phonons alone, into one final structure, and is the coefficient over √(3kT/m), with the density-of-states mass. It leaves out capture through excited or hydrogen-like states, other vibrations, Auger capture and light, so a real one can be far larger. The carrier is taken to be in its band, though many oxides trap holes by themselves. A host's atom between the sites, with an empty site beside it, has sometimes just swung aside by about 1 Å, with its bonds whole. A small v is a vacancy.", "band_gap_eV": {"HSE06": 1.14, "DD-r²SCAN": 1.15, "HISS": 1.42, "r²SCAN": 0.77}, "level_above_valence_band_eV": {"HSE06": 0.86, "DD-r²SCAN": 0.85, "HISS": 1.11, "r²SCAN": 0.61}, "distance_between_the_minima_u½Å": {"HSE06": 0.76, "DD-r²SCAN": 0.73, "HISS": 0.77, "r²SCAN": 0.69}, "longest_move_of_an_atom_Å": {"HSE06": 0.05, "DD-r²SCAN": 0.05, "HISS": 0.06, "r²SCAN": 0.05}, "states": [{"charge": 0, "net_spin_μB": 1, "structure_in_HSE06": "One N lies between the sites, with 3 Si at 1.72 to 1.77 Å. One C lies between the sites, with 3 Si at 1.79 to 1.84 Å. Those two atoms are 2.56 Å apart. Of the host's other atoms, these have drawn apart: Si–Si from 2.36 to 3.14 Å and Si–Si from 2.36 to 3.28 Å.", "relaxation_energy_eV": {"HSE06": 0.09, "DD-r²SCAN": 0.09, "HISS": 0.12, "r²SCAN": 0.07}, "phonon_energy_meV": {"HSE06": 36, "DD-r²SCAN": 37, "HISS": 41, "r²SCAN": 35}, "Huang_Rhys_factor": {"HSE06": 2.5, "DD-r²SCAN": 2.4, "HISS": 3.0, "r²SCAN": 2.0}}, {"charge": -1, "net_spin_μB": 0, "structure_in_HSE06": "One N lies between the sites, with 3 Si at 1.71 to 1.77 Å. One C lies between the sites, with 3 Si at 1.76 to 1.79 Å. Those two atoms are 2.56 Å apart. Of the host's other atoms, these have drawn apart: Si–Si from 2.36 to 3.14 Å and Si–Si from 2.36 to 3.21 Å.", "relaxation_energy_eV": {"HSE06": 0.09, "DD-r²SCAN": 0.09, "HISS": 0.12, "r²SCAN": 0.07}, "phonon_energy_meV": {"HSE06": 37, "DD-r²SCAN": 38, "HISS": 43, "r²SCAN": 36}, "Huang_Rhys_factor": {"HSE06": 2.5, "DD-r²SCAN": 2.3, "HISS": 2.9, "r²SCAN": 2.0}}], "electron_capture": {"reaction": "C_i–N_i(0) + e⁻ → C_i–N_i(-1)", "centre": "neutral", "energy_released_eV": {"HSE06": 0.28, "DD-r²SCAN": 0.3, "HISS": 0.31, "r²SCAN": 0.16}, "barrier_on_the_curves_eV": {"HSE06": 0.1, "DD-r²SCAN": 0.13, "HISS": 0.07, "r²SCAN": 0.03}, "Marcus's_barrier_eV": {"HSE06": 0.1, "DD-r²SCAN": 0.12, "HISS": 0.07, "r²SCAN": 0.03}, "emitted_light_eV": {"HSE06": 0.19, "DD-r²SCAN": 0.21, "HISS": 0.19, "r²SCAN": 0.09}, "its_width_at_0_K_eV": {"HSE06": 0.14, "DD-r²SCAN": 0.13}, "absorbed_light_that_frees_the_carrier_eV": {"HSE06": 0.37, "DD-r²SCAN": 0.39, "HISS": 0.43, "r²SCAN": 0.23}, "doubts_on_the_cross_section": "In HSE06 the capture releases over three times its relaxation energy, where one vibration gives far too little, and other routes usually take over.", "direct_multiphonon_cross_section_at_300_K_cm²": {"HSE06": 1.1e-15, "DD-r²SCAN": 6.3e-16, "HISS": 1.5e-15, "r²SCAN": 3.9e-15}, "its_range_among_the_hybrids_in_decades": 0.4, "in_HSE06": {"coupling_eV_per_u½Å": 0.027, "coupling_taken_at": "C_i–N_i(-1)", "Sommerfeld_factor_at_300_K": 1.0, "coefficient_at_300_K_cm³_per_s": 2.2e-08, "cross_section_cm²": {"150 K": 8.2e-16, "450 K": 1.4e-15}, "its_activation_energy_near_300_K_eV": 0.02}}, "hole_capture": {"reaction": "C_i–N_i(-1) + h⁺ → C_i–N_i(0)", "centre": "attractive", "energy_released_eV": {"HSE06": 0.86, "DD-r²SCAN": 0.85, "HISS": 1.11, "r²SCAN": 0.61}, "barrier_rests_on_an_extended_curve_in": "DD-r²SCAN, HISS and r²SCAN", "barrier_on_the_curves_eV": {"HSE06": "not found, as too few points count", "DD-r²SCAN": "over 2.5", "HISS": "over 2.5", "r²SCAN": 1.67}, "Marcus's_barrier_eV": {"HSE06": 1.59, "DD-r²SCAN": 1.64, "HISS": 1.97, "r²SCAN": 1.04}, "emitted_light_eV": {"HSE06": 0.77, "DD-r²SCAN": 0.76, "HISS": 0.99, "r²SCAN": 0.54}, "its_width_at_0_K_eV": {"HSE06": 0.14, "DD-r²SCAN": 0.13, "HISS": 0.17, "r²SCAN": 0.12}, "absorbed_light_that_frees_the_carrier_eV": {"HSE06": 0.95, "DD-r²SCAN": 0.94, "HISS": 1.24, "r²SCAN": 0.68}, "doubts_on_the_cross_section": "An attractive centre often captures much faster through its hydrogen-like states.", "direct_multiphonon_cross_section_at_300_K_cm²": {"DD-r²SCAN": "under 1e-24", "HISS": "under 1e-24", "r²SCAN": 3.1e-22}, "in_HSE06": {"coupling_eV_per_u½Å": 0.012, "coupling_taken_at": "C_i–N_i(0)", "Sommerfeld_factor_at_300_K": 6.9}}, "agreement_between_methods": {"the_level_lies": {"in the gap's upper half": "HSE06, DD-r²SCAN, HISS and r²SCAN"}, "the_lower_barrier_on_the_curves_is": {"the electron's": "DD-r²SCAN, HISS and r²SCAN"}, "the_electron's_capture_is": {"inverted": "HSE06, DD-r²SCAN, HISS and r²SCAN"}, "the_hole's_capture_is": {"inverted": "HSE06, DD-r²SCAN, HISS and r²SCAN"}, "range_of_λ_among_the_hybrids_as_percent_of_its_mean": 35}, "atoms_in_HSE06": {"orbital_that_takes_the_carrier": "By Löwdin's projections at x = 0.5 and one k-point, which can make like atoms differ, it has 48% on C1 (mostly p) and 5% on Si7 (mostly p), and 6% on the half of the atoms that is furthest from the defect.", "bonds_and_near_distances_that_change_most_Å_from_0_to_-1": ["Si2–C1 1.840 → 1.792", "Si2–Si3 2.491 → 2.444", "Si3–C1 1.808 → 1.774", "Si4–C1 1.794 → 1.765", "Si5–Si4 2.334 → 2.318", "Si4–Si6 2.333 → 2.318"], "columns": "atom | place at x = 0, in Å from the defect's middle | move to x = 1, in Å | moments at x = 0 and 1, in μB", "nearest_atoms": ["C1 | -0.85 -0.85 -0.45 | 0.00 0.00 -0.02 | 0.43 0.00", "N1 | 0.85 0.85 0.45 | -0.01 -0.01 0.01 | 0.00 0.00", "Si1 | 2.01 2.01 0.95 | -0.01 -0.01 0.00 | 0.00 0.00", "Si2 | 0.36 0.36 -1.14 | -0.02 -0.02 0.01 | 0.05 0.00", "Si3 | -0.29 -0.29 1.17 | -0.03 -0.03 -0.04 | 0.05 0.00", "Si4 | -2.07 -2.07 -0.94 | 0.02 0.02 0.00 | 0.05 0.00", "Si5 | -0.68 -3.49 -2.16 | -0.03 0.00 0.01 | 0.03 0.00", "Si6 | -3.49 -0.68 -2.16 | 0.00 -0.03 0.01 | 0.03 0.00", "Si7 | 0.79 -2.06 2.22 | -0.01 0.02 0.01 | 0.04 0.00"]}, "curves_in_HSE06": {"columns": "x | Q in u½Å | the cell's energy in eV above its own minimum, of C_i–N_i(0) | of C_i–N_i(-1). Brackets mark a point that the curve leaves out, as one charge's electrons are changing their state there or before it, and a dash one that wasn't obtained.", "points": ["-5.75 | -4.36 | 2.579 | (3.377)", "-4.12 | -3.12 | 1.384 | 2.074", "-2.63 | -2.00 | 0.587 | 1.107", "-1.24 | -0.94 | 0.135 | 0.444", "0.00 | 0.00 | 0.000 | 0.093", "0.25 | 0.19 | 0.006 | 0.053", "0.50 | 0.38 | 0.023 | 0.024", "0.75 | 0.57 | 0.051 | 0.006", "1.00 | 0.76 | 0.092 | 0.000", "2.22 | 1.68 | 0.463 | 0.149", "3.42 | 2.59 | 1.130 | 0.617", "4.59 | 3.48 | 2.081 | 1.418", "5.77 | 4.37 | (3.379) | 2.620"]}, "host_crystal": {"primitive_cell_Å": ["0.0000 2.7221 -2.7221", "-2.7221 -2.7221 0.0000", "0.0000 2.7221 2.7221"], "supercell_matrix": [[-3, -6, -3], [-3, 0, 3], [-3, 0, -3]], "nearest_image_Å": 16.3, "means_over_directions_in_HSE06": {"optical_permittivity": 11.22, "static_permittivity": 11.2}, "masses_of_one_band_and_valley_in_HSE06": {"electron": {"density_of_states": 0.32, "harmonic_mean": 0.26}, "hole": {"density_of_states": 0.57, "harmonic_mean": 0.22}}}, "run_times": ["HSE06 relaxation and search for lower electronic states in our DFT code, 3 runs (218 atoms): 44 to 55 s each on one H100.", "HSE06 in our DFT code: both charges' relaxations, the points of both curves, and the searches for lower electronic states (218 atoms): 542 s on one H100.", "HSE06 relaxation of the perfect supercell, and band edges in the primitive cell, in our DFT code (216 atoms): 28 s on one H200.", "HSE06 electron–phonon couplings with the band edges in our DFT code (218 atoms): 557 s on one H100.", "DD-r²SCAN in our DFT code: both charges' relaxations, the points of both curves, and the searches for lower electronic states (218 atoms): 751 s on one H100.", "DD-r²SCAN relaxation of the perfect supercell, and band edges in the primitive cell, in our DFT code (216 atoms): 21 s on one H200.", "HISS in our DFT code: both charges' relaxations, the points of both curves, and the searches for lower electronic states (218 atoms): 543 s on one H100.", "HISS relaxation of the perfect supercell, and band edges in the primitive cell, in our DFT code (216 atoms): 29 s on one H200.", "r²SCAN in our DFT code: both charges' relaxations, the points of both curves, and the searches for lower electronic states (218 atoms): 4,232 s on 32 vCPUs (AMD EPYC 9755).", "r²SCAN relaxation of the perfect supercell, and band edges in the primitive cell, in our DFT code (216 atoms): 48 s on 32 vCPUs (AMD EPYC)."]}